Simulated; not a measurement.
{"material": "amorphous Y₀.₉La₀.₁O₁.₅ on Si", "family": "amorphous oxides melted in DFT on cubic channels", "design": {"channel": "Si", "host": "Y", "guest": "La", "share": 0.1, "nitrogen": 0}, "what": "one periodic stack of amorphous Y₀.₉La₀.₁O₁.₅ and Si(001), with two interfaces", "formula": "La4Y38O79Si88", "method": "A stack is periodic, with two abrupt interfaces on Si(001), and has no native oxide, interlayer, hydrogen or fixed charge. The insulator has just enough extra anions to take the electrons of the faces' cut bonds. The insulator was first melted and quenched between the faces by the learned potential PET-MAD. It was melted again by Langevin dynamics in r²SCAN (420 eV, Γ point, steps of 3 fs, every mass set to 25 u), for 3.6 ps at 4500 K, and cooled over 8.1 ps. The channel was held as the potential had left it, and its outer three planes were freed below 1100 K. Then r²SCAN relaxed it for up to about eight steps at one k-point, with the channel's inner planes held, and lined up the two sides by the potentials at their atoms. The insulator's edges are medians over 6 cells of the glass alone, which PET-MAD quenched and r²SCAN relaxed. They are from PBE0 with 1/ε∞ of exact exchange, in one snapshot of PET-MAD's zero-point and 300 K vibrations. The channel's edges are HSE06's at r²SCAN's lattice, with the valence edge raised as spin–orbit coupling raises r²SCAN's. The code is our DFT code, but for the channel's lattice and spin–orbit shift and the glass's ε∞, which are VASP's.", "check_against_measurements": {"summary": "This method failed its check, on eight pairs whose measured values were already known, all by internal photoemission in one group. The insulator's conduction edge over the channel's valence edge was 0.46 eV off about its mean miss (root mean square), where 0.35 was asked. The same stacks gave about 0.6 without the DFT melt, and one value for every pair would give 0.22. The edge lay 0.4 eV too low on silicon, on average, with ZrO₂'s 0.9 eV too low, and 0.4 eV too high on Ge and GaAs. Barriers for holes weren't scored. The channel's gap, which the barrier for electrons subtracts, is unchecked, as are the density, the permittivity and the bonds.", "properties": {}}, "caveats": ["The channel's faces keep much of the shape that the potential gave them. In trials, about three quarters of silicon's bonds to the insulator outlasted the DFT melt, and a third of Ge's and GaAs's. A silica-rich glass may melt only in part, as half or more of a silica layer's bonds outlasted it too.", "A stack has a gap if r²SCAN gives it over 0.3 eV at its one k-point. The others are averaged in, and the mean is unsound if they are the majority.", "By our own rule, a cell is partly crystallised if its cations' strongest Bragg peak is over half a perfect crystal's. Glassy ones have 0.15 to 0.4 of it, and some lie between.", "The hybrid's gaps of these glasses can miss those of real films by about 2 eV either way. Silica's is 9.9 eV against a measured 8.9 (Afanas'ev and Stesmans, 2000)."], "against_photoemission": "This very pair wasn't compared. In the check's Y₂O₃ on Si, the insulator's conduction edge over the channel's valence edge is 0.25 eV below the median of 2 series of measurements (whose values span 0.4 eV), and the barrier for holes is within 0.1 eV of the median of 2 series of measurements (whose values span 0.8 eV). This design may miss by another amount.", "this_stack": {"electron_barrier_ev": 1.379, "hole_barrier_ev": 3.066, "r2scan_gap_at_one_k_point_ev": 0.353}, "mean_of_all_stacks": {"electron_barrier_ev": 1.604, "hole_barrier_ev": 2.84, "percent_with_a_gap": 100.0}, "partly_crystallised": false, "strongest_bragg_peak_of_the_cations": 0.295, "mean_atom_of_the_channel_faces": {"bonds_to_insulator_anions": 2.0, "bonds_to_insulator_cations": 0.0, "bonds_along_the_face": 0.0, "share_with_under_four_bonds": 0.0}, "largest_force_left_ev_angstrom": 0.112, "without_the_dft_melt": {"electron_barrier_ev": 1.867, "hole_barrier_ev": 2.579}, "share_of_face_bonds_that_outlasted_the_dft_melt": 0.62, "share_of_insulator_bonds_that_outlasted_it": 0.17, "oxygen_oxygen_bonds": 0, "structure_from_learned_potential": {"lattice_angstrom": [[10.88, 0.0, 0.0], [0.0, 10.88, 0.0], [0.0, 0.0, 31.128]], "sites_fractional": [["Si", 0.0213, 0.0195, 0.4394], ["Si", 0.2242, 0.2381, 0.438], ["Si", 0.9824, 0.4848, 0.4372], ["Si", 0.2871, 0.769, 0.4382], ["Si", 0.4882, 0.9844, 0.4324], ["Si", 0.7821, 0.2692, 0.4462], ["Si", 0.5359, 0.5103, 0.4345], ["Si", 0.7311, 0.7285, 0.4353], ["Si", 0.121, 0.3758, 0.393], ["Si", 0.3705, 0.1281, 0.3943], ["Si", 0.1319, 0.8739, 0.397], ["Si", 0.385, 0.6214, 0.3941], ["Si", 0.6428, 0.3679, 0.3945], ["Si", 0.8773, 0.1263, 0.3967], ["Si", 0.6257, 0.8707, 0.3909], ["Si", 0.8748, 0.6228, 0.3931], ["Si", 0.998, 0.2491, 0.3497], ["Si", 0.2491, 0.0004, 0.3501], ["Si", 0.003, 0.7517, 0.3516], ["Si", 0.2513, 0.5007, 0.3508], ["Si", 0.5027, 0.2509, 0.3514], ["Si", 0.7528, 0.0022, 0.3507], ["Si", 0.4998, 0.7483, 0.3481], ["Si", 0.7527, 0.4991, 0.3487], ["Si", 0.125, 0.125, 0.3058], ["Si", 0.375, 0.375, 0.3058], ["Si", 0.125, 0.625, 0.3058], ["Si", 0.375, 0.875, 0.3058], ["Si", 0.625, 0.125, 0.3058], ["Si", 0.875, 0.375, 0.3058], ["Si", 0.625, 0.625, 0.3058], ["Si", 0.875, 0.875, 0.3058], ["Si", 0.0, 0.0, 0.2621], ["Si", 0.25, 0.25, 0.2621], ["Si", 0.0, 0.5, 0.2621], ["Si", 0.25, 0.75, 0.2621], ["Si", 0.5, 0.0, 0.2621], ["Si", 0.75, 0.25, 0.2621], ["Si", 0.5, 0.5, 0.2621], ["Si", 0.75, 0.75, 0.2621], ["Si", 0.125, 0.375, 0.2184], ["Si", 0.375, 0.125, 0.2184], ["Si", 0.125, 0.875, 0.2184], ["Si", 0.375, 0.625, 0.2184], ["Si", 0.625, 0.375, 0.2184], ["Si", 0.875, 0.125, 0.2184], ["Si", 0.625, 0.875, 0.2184], ["Si", 0.875, 0.625, 0.2184], ["Si", 0.0, 0.25, 0.1748], ["Si", 0.25, 0.0, 0.1748], ["Si", 0.0, 0.75, 0.1748], ["Si", 0.25, 0.5, 0.1748], ["Si", 0.5, 0.25, 0.1748], ["Si", 0.75, 0.0, 0.1748], ["Si", 0.5, 0.75, 0.1748], ["Si", 0.75, 0.5, 0.1748], ["Si", 0.125, 0.125, 0.1311], ["Si", 0.375, 0.375, 0.1311], ["Si", 0.125, 0.625, 0.1311], ["Si", 0.375, 0.875, 0.1311], ["Si", 0.625, 0.125, 0.1311], ["Si", 0.875, 0.375, 0.1311], ["Si", 0.625, 0.625, 0.1311], ["Si", 0.875, 0.875, 0.1311], ["Si", 0.9945, 0.0058, 0.0879], ["Si", 0.2455, 0.2541, 0.0875], ["Si", 0.9993, 0.5016, 0.0864], ["Si", 0.2485, 0.7508, 0.0845], ["Si", 0.4951, 0.0034, 0.0853], ["Si", 0.7458, 0.2544, 0.0849], ["Si", 0.4986, 0.5005, 0.0856], ["Si", 0.7396, 0.7623, 0.0896], ["Si", 0.1321, 0.3829, 0.041], ["Si", 0.3586, 0.1245, 0.0422], ["Si", 0.1113, 0.8781, 0.0435], ["Si", 0.3802, 0.6282, 0.0396], ["Si", 0.6162, 0.3732, 0.0384], ["Si", 0.8768, 0.1334, 0.0418], ["Si", 0.6279, 0.8881, 0.0407], ["Si", 0.8593, 0.6313, 0.0496], ["Si", 0.0168, 0.2457, 0.9985], ["Si", 0.2054, 0.0239, 0.9983], ["Si", 0.9567, 0.7706, 0.0051], ["Si", 0.2789, 0.4845, 0.9936], ["Si", 0.467, 0.2558, 0.9964], ["Si", 0.7743, 0.9972, 0.9947], ["Si", 0.5215, 0.7462, 0.9974], ["Si", 0.7248, 0.5338, 0.0024], ["Y", 0.9825, 0.4302, 0.5411], ["O", 0.167, 0.5577, 0.557], ["O", 0.1013, 0.6253, 0.8762], ["O", 0.0019, 0.422, 0.6171], ["Y", 0.4217, 0.5987, 0.7497], ["O", 0.4017, 0.4057, 0.7587], ["O", 0.1481, 0.5237, 0.7068], ["O", 0.4688, 0.8222, 0.9576], ["O", 0.8263, 0.2117, 0.6466], ["O", 0.8861, 0.5845, 0.6827], ["Y", 0.5752, 0.7753, 0.8267], ["Y", 0.208, 0.9207, 0.6275], ["O", 0.4486, 0.9592, 0.7915], ["O", 0.4955, 0.175, 0.9537], ["Y", 0.4625, 0.2191, 0.5064], ["O", 0.0072, 0.9195, 0.896], ["La", 0.5013, 0.571, 0.6261], ["O", 0.1259, 0.1267, 0.4539], ["Y", 0.0669, 0.7185, 0.5275], ["O", 0.8884, 0.3759, 0.4571], ["O", 0.2513, 0.7168, 0.4857], ["O", 0.7352, 0.407, 0.7308], ["O", 0.3422, 0.7036, 0.8022], ["La", 0.2845, 0.2512, 0.8128], ["O", 0.5089, 0.6413, 0.8767], ["Y", 0.7479, 0.9901, 0.5021], ["O", 0.7718, 0.0338, 0.5672], ["O", 0.449, 0.2266, 0.6735], ["O", 0.3099, 0.4176, 0.8618], ["O", 0.1349, 0.0797, 0.8201], ["Y", 0.752, 0.2374, 0.5748], ["O", 0.5525, 0.1645, 0.5742], ["Y", 0.1558, 0.5425, 0.6299], ["O", 0.1045, 0.2562, 0.6916], ["Y", 0.7282, 0.651, 0.7303], ["Y", 0.0308, 0.212, 0.6263], ["O", 0.5644, 0.0556, 0.4692], ["O", 0.9187, 0.0702, 0.7446], ["O", 0.7917, 0.4236, 0.5562], ["Y", 0.841, 0.0108, 0.6812], ["O", 0.9181, 0.6374, 0.5608], ["O", 0.1373, 0.7358, 0.6463], ["O", 0.9912, 0.2268, 0.5546], ["Y", 0.9297, 0.1791, 0.81], ["O", 0.2883, 0.1629, 0.7451], ["O", 0.2077, 0.1344, 0.5994], ["Y", 0.6112, 0.3679, 0.7875], ["O", 0.8134, 0.0067, 0.8274], ["O", 0.6238, 0.3924, 0.902], ["O", 0.1644, 0.8868, 0.553], ["Y", 0.1352, 0.7946, 0.9186], ["O", 0.6703, 0.6763, 0.6014], ["La", 0.4608, 0.0334, 0.7161], ["O", 0.8628, 0.8743, 0.9838], ["O", 0.7508, 0.7442, 0.8685], ["Y", 0.681, 0.5848, 0.9049], ["O", 0.4032, 0.905, 0.601], ["Y", 0.3812, 0.2415, 0.6071], ["Y", 0.6531, 0.2727, 0.6834], ["Y", 0.2607, 0.896, 0.8065], ["O", 0.9674, 0.3181, 0.9565], ["O", 0.3928, 0.8754, 0.4522], ["O", 0.3377, 0.0674, 0.5192], ["O", 0.2359, 0.96, 0.9521], ["Y", 0.3313, 0.5105, 0.5169], ["O", 0.1108, 0.1347, 0.9797], ["Y", 0.0405, 0.7157, 0.7089], ["O", 0.4948, 0.2425, 0.8327], ["O", 0.6226, 0.636, 0.9799], ["O", 0.8757, 0.4782, 0.8807], ["O", 0.2875, 0.8473, 0.8754], ["Y", 0.7989, 0.9263, 0.8914], ["O", 0.6417, 0.0268, 0.6657], ["Y", 0.8182, 0.544, 0.616], ["O", 0.4026, 0.3627, 0.5541], ["Y", 0.6141, 0.0848, 0.8149], ["O", 0.218, 0.5427, 0.9506], ["O", 0.6448, 0.4184, 0.633], ["O", 0.6302, 0.6218, 0.454], ["Y", 0.9804, 0.5398, 0.8255], ["O", 0.1012, 0.8627, 0.7593], ["Y", 0.1243, 0.0578, 0.7229], ["O", 0.3767, 0.3725, 0.9768], ["La", 0.9603, 0.4057, 0.7172], ["O", 0.5859, 0.9558, 0.8715], ["Y", 0.4439, 0.3086, 0.8987], ["O", 0.0322, 0.0199, 0.6571], ["O", 0.6922, 0.8193, 0.7718], ["Y", 0.6568, 0.6845, 0.533], ["O", 0.7374, 0.2109, 0.4917], ["Y", 0.0096, 0.5118, 0.9348], ["O", 0.0385, 0.5477, 0.4799], ["O", 0.3209, 0.429, 0.6402], ["Y", 0.5958, 0.9719, 0.599], ["Y", 0.3775, 0.8632, 0.5332], ["O", 0.7498, 0.2603, 0.8295], ["O", 0.0082, 0.6965, 0.9634], ["Y", 0.8014, 0.2961, 0.9013], ["Y", 0.1188, 0.0892, 0.8938], ["O", 0.5934, 0.5818, 0.7844], ["O", 0.0176, 0.3668, 0.7914], ["O", 0.5399, 0.6423, 0.6953], ["O", 0.8664, 0.828, 0.7081], ["O", 0.9634, 0.197, 0.8781], ["Y", 0.8861, 0.8741, 0.7783], ["O", 0.7795, 0.7875, 0.4801], ["O", 0.9695, 0.9785, 0.4863], ["O", 0.4839, 0.4327, 0.4743], ["O", 0.8057, 0.5051, 0.96], ["O", 0.315, 0.1415, 0.8866], ["Y", 0.2911, 0.3351, 0.7045], ["Y", 0.3186, 0.6123, 0.8656], ["O", 0.605, 0.1819, 0.7502], ["O", 0.4577, 0.648, 0.544], ["O", 0.5931, 0.8732, 0.5341], ["O", 0.2768, 0.9593, 0.6914], ["Y", 0.4259, 0.9782, 0.9147], ["Y", 0.1401, 0.0856, 0.5321], ["O", 0.2686, 0.3018, 0.4822], ["O", 0.9196, 0.6508, 0.7724], ["O", 0.7513, 0.0548, 0.9474]]}, "structure_after_r2scan_melt": {"lattice_angstrom": [[10.88, 0.0, 0.0], [0.0, 10.88, 0.0], [0.0, 0.0, 31.128]], "sites_fractional": [["Si", 0.0184, 0.0258, 0.4392], ["Si", 0.218, 0.2383, 0.4411], ["Si", 0.9729, 0.4811, 0.4358], ["Si", 0.279, 0.7578, 0.4393], ["Si", 0.4809, 0.974, 0.441], ["Si", 0.7739, 0.2684, 0.435], ["Si", 0.5267, 0.5252, 0.4364], ["Si", 0.7238, 0.7376, 0.4354], ["Si", 0.118, 0.3743, 0.3935], ["Si", 0.3711, 0.1281, 0.4011], ["Si", 0.1267, 0.8737, 0.3992], ["Si", 0.3774, 0.6207, 0.3931], ["Si", 0.6301, 0.3761, 0.3946], ["Si", 0.8765, 0.1214, 0.3929], ["Si", 0.6174, 0.8796, 0.393], ["Si", 0.8697, 0.6284, 0.3948], ["Si", 0.9976, 0.2457, 0.3485], ["Si", 0.2523, 0.9983, 0.3531], ["Si", 0.9994, 0.7514, 0.3518], ["Si", 0.2478, 0.4983, 0.3496], ["Si", 0.4967, 0.2483, 0.3523], ["Si", 0.7483, 0.9998, 0.3496], ["Si", 0.4972, 0.7499, 0.3485], ["Si", 0.7522, 0.5017, 0.3496], ["Si", 0.125, 0.125, 0.3058], ["Si", 0.375, 0.375, 0.3058], ["Si", 0.125, 0.625, 0.3058], ["Si", 0.375, 0.875, 0.3058], ["Si", 0.625, 0.125, 0.3058], ["Si", 0.875, 0.375, 0.3058], ["Si", 0.625, 0.625, 0.3058], ["Si", 0.875, 0.875, 0.3058], ["Si", 0.0, 0.0, 0.2621], ["Si", 0.25, 0.25, 0.2621], ["Si", 0.0, 0.5, 0.2621], ["Si", 0.25, 0.75, 0.2621], ["Si", 0.5, 0.0, 0.2621], ["Si", 0.75, 0.25, 0.2621], ["Si", 0.5, 0.5, 0.2621], ["Si", 0.75, 0.75, 0.2621], ["Si", 0.125, 0.375, 0.2184], ["Si", 0.375, 0.125, 0.2184], ["Si", 0.125, 0.875, 0.2184], ["Si", 0.375, 0.625, 0.2184], ["Si", 0.625, 0.375, 0.2184], ["Si", 0.875, 0.125, 0.2184], ["Si", 0.625, 0.875, 0.2184], ["Si", 0.875, 0.625, 0.2184], ["Si", 0.0, 0.25, 0.1748], ["Si", 0.25, 0.0, 0.1748], ["Si", 0.0, 0.75, 0.1748], ["Si", 0.25, 0.5, 0.1748], ["Si", 0.5, 0.25, 0.1748], ["Si", 0.75, 0.0, 0.1748], ["Si", 0.5, 0.75, 0.1748], ["Si", 0.75, 0.5, 0.1748], ["Si", 0.125, 0.125, 0.1311], ["Si", 0.375, 0.375, 0.1311], ["Si", 0.125, 0.625, 0.1311], ["Si", 0.375, 0.875, 0.1311], ["Si", 0.625, 0.125, 0.1311], ["Si", 0.875, 0.375, 0.1311], ["Si", 0.625, 0.625, 0.1311], ["Si", 0.875, 0.875, 0.1311], ["Si", 0.9969, 0.0042, 0.0858], ["Si", 0.2483, 0.2503, 0.088], ["Si", 0.9981, 0.4997, 0.0853], ["Si", 0.2409, 0.7558, 0.0834], ["Si", 0.4988, 0.0016, 0.0854], ["Si", 0.7489, 0.2515, 0.0845], ["Si", 0.4987, 0.4984, 0.0825], ["Si", 0.7442, 0.7532, 0.087], ["Si", 0.1287, 0.3738, 0.0418], ["Si", 0.366, 0.1254, 0.043], ["Si", 0.1201, 0.8823, 0.0395], ["Si", 0.3581, 0.6353, 0.0327], ["Si", 0.6245, 0.3725, 0.0377], ["Si", 0.8676, 0.1246, 0.0393], ["Si", 0.6175, 0.8752, 0.0411], ["Si", 0.8695, 0.627, 0.0419], ["Si", 0.0219, 0.2331, 0.0], ["Si", 0.2273, 0.0265, 0.9958], ["Si", 0.9739, 0.7758, 0.999], ["Si", 0.2692, 0.4687, 0.989], ["Si", 0.4707, 0.2646, 0.9985], ["Si", 0.7605, 0.9763, 0.9955], ["Si", 0.5114, 0.736, 0.9923], ["Si", 0.7191, 0.5266, 0.9949], ["Y", 0.0409, 0.628, 0.7015], ["O", 0.0012, 0.3035, 0.5714], ["O", 0.3012, 0.5463, 0.8412], ["O", 0.847, 0.25, 0.6562], ["Y", 0.7963, 0.3547, 0.719], ["O", 0.6661, 0.7882, 0.7718], ["O", 0.8766, 0.3713, 0.4527], ["O", 0.4852, 0.7847, 0.9417], ["O", 0.0608, 0.9325, 0.5705], ["O", 0.3006, 0.247, 0.7299], ["Y", 0.5037, 0.8983, 0.8102], ["Y", 0.0352, 0.1189, 0.5415], ["O", 0.7738, 0.9819, 0.6439], ["O", 0.4857, 0.3373, 0.8242], ["Y", 0.6201, 0.3605, 0.5154], ["O", 0.8193, 0.3276, 0.801], ["La", 0.5257, 0.5112, 0.6284], ["O", 0.1166, 0.1331, 0.4581], ["Y", 0.088, 0.7572, 0.5322], ["O", 0.7147, 0.2121, 0.479], ["O", 0.2449, 0.6931, 0.4853], ["O", 0.3308, 0.9401, 0.6824], ["O", 0.548, 0.1044, 0.6438], ["La", 0.0642, 0.2563, 0.6457], ["O", 0.9771, 0.4952, 0.8855], ["Y", 0.7462, 0.0028, 0.5063], ["O", 0.6701, 0.1995, 0.7313], ["O", 0.2035, 0.1424, 0.6007], ["O", 0.0887, 0.3259, 0.8201], ["O", 0.1662, 0.0643, 0.8095], ["Y", 0.9463, 0.4768, 0.5438], ["O", 0.1307, 0.464, 0.6647], ["Y", 0.2175, 0.5987, 0.6145], ["O", 0.9589, 0.2238, 0.7305], ["Y", 0.4976, 0.5396, 0.8179], ["Y", 0.9668, 0.1668, 0.8015], ["O", 0.5392, 0.9925, 0.4897], ["O", 0.5116, 0.1853, 0.9562], ["O", 0.0212, 0.5344, 0.4811], ["Y", 0.8634, 0.0614, 0.703], ["O", 0.9073, 0.7082, 0.5631], ["O", 0.6545, 0.2354, 0.8773], ["O", 0.4249, 0.3286, 0.659], ["Y", 0.8337, 0.0315, 0.8911], ["O", 0.4082, 0.9794, 0.5871], ["O", 0.3573, 0.5997, 0.6652], ["Y", 0.2949, 0.4478, 0.712], ["O", 0.9838, 0.3089, 0.9564], ["O", 0.7775, 0.496, 0.9463], ["O", 0.1729, 0.7544, 0.7291], ["Y", 0.3373, 0.6451, 0.8989], ["O", 0.0005, 0.6989, 0.8138], ["La", 0.1676, 0.9678, 0.7375], ["O", 0.8715, 0.8757, 0.982], ["O", 0.1948, 0.479, 0.9404], ["Y", 0.652, 0.6613, 0.8965], ["O", 0.7445, 0.4954, 0.5394], ["Y", 0.478, 0.1618, 0.7087], ["Y", 0.2247, 0.94, 0.6182], ["Y", 0.3876, 0.7538, 0.7114], ["O", 0.2088, 0.7827, 0.8682], ["O", 0.3812, 0.8626, 0.4553], ["O", 0.0386, 0.0127, 0.6662], ["O", 0.2892, 0.9824, 0.95], ["Y", 0.7175, 0.7009, 0.5423], ["O", 0.1264, 0.1336, 0.9825], ["Y", 0.71, 0.666, 0.7149], ["O", 0.7717, 0.0364, 0.8232], ["O", 0.2767, 0.2219, 0.881], ["O", 0.9346, 0.2012, 0.8753], ["O", 0.3455, 0.8412, 0.7769], ["Y", 0.101, 0.3144, 0.8904], ["O", 0.7986, 0.8035, 0.8739], ["Y", 0.7282, 0.1639, 0.6101], ["O", 0.2594, 0.3103, 0.4846], ["Y", 0.2197, 0.6831, 0.7975], ["O", 0.3698, 0.4823, 0.0454], ["O", 0.0145, 0.9499, 0.8834], ["O", 0.6255, 0.632, 0.4541], ["Y", 0.8375, 0.8471, 0.8015], ["O", 0.4922, 0.5102, 0.9027], ["Y", 0.6409, 0.1996, 0.8055], ["O", 0.485, 0.6474, 0.0683], ["La", 0.2966, 0.2383, 0.805], ["O", 0.5015, 0.7194, 0.8523], ["Y", 0.468, 0.3153, 0.8982], ["O", 0.9476, 0.9738, 0.7602], ["O", 0.4822, 0.0906, 0.779], ["Y", 0.928, 0.8584, 0.6201], ["O", 0.8739, 0.5446, 0.7374], ["Y", 0.9883, 0.5101, 0.9564], ["O", 0.8447, 0.0995, 0.5567], ["O", 0.1233, 0.5641, 0.5545], ["Y", 0.5789, 0.9063, 0.6272], ["Y", 0.4329, 0.8418, 0.538], ["O", 0.5351, 0.6988, 0.5724], ["O", 0.02, 0.709, 0.954], ["Y", 0.7936, 0.3746, 0.8779], ["Y", 0.0058, 0.7514, 0.8829], ["O", 0.6254, 0.6386, 0.98], ["O", 0.5849, 0.2685, 0.5742], ["O", 0.3574, 0.4517, 0.576], ["O", 0.0845, 0.738, 0.6398], ["O", 0.6978, 0.5299, 0.8482], ["Y", 0.974, 0.4918, 0.7989], ["O", 0.7666, 0.7993, 0.4815], ["O", 0.9585, 0.9841, 0.4851], ["O", 0.6668, 0.8978, 0.5618], ["O", 0.3754, 0.3622, 0.9727], ["O", 0.4359, 0.9859, 0.8686], ["Y", 0.4093, 0.2052, 0.6033], ["Y", 0.2178, 0.989, 0.8755], ["O", 0.3971, 0.5832, 0.7553], ["O", 0.2607, 0.7783, 0.5712], ["O", 0.1345, 0.524, 0.7572], ["O", 0.5688, 0.7596, 0.6758], ["Y", 0.4916, 0.9925, 0.9335], ["Y", 0.2787, 0.4884, 0.5139], ["O", 0.4724, 0.4705, 0.4819], ["O", 0.6585, 0.4881, 0.6885], ["O", 0.7035, 0.0063, 0.9483]]}, "structure_after_r2scan": {"lattice_angstrom": [[10.88, 0.0, 0.0], [0.0, 10.88, 0.0], [0.0, 0.0, 31.128]], "sites_fractional": [["Si", 0.0202, 0.023, 0.4417], ["Si", 0.2209, 0.2377, 0.4441], ["Si", 0.9739, 0.472, 0.4394], ["Si", 0.2735, 0.7633, 0.4387], ["Si", 0.4792, 0.9717, 0.4411], ["Si", 0.7655, 0.2671, 0.4343], ["Si", 0.521, 0.5264, 0.4365], ["Si", 0.7237, 0.7364, 0.4366], ["Si", 0.1199, 0.3715, 0.3953], ["Si", 0.3708, 0.1266, 0.4013], ["Si", 0.1276, 0.8778, 0.3979], ["Si", 0.3753, 0.6256, 0.393], ["Si", 0.6243, 0.379, 0.3931], ["Si", 0.8771, 0.1215, 0.3946], ["Si", 0.6175, 0.8746, 0.3927], ["Si", 0.8747, 0.6261, 0.3974], ["Si", 0.9992, 0.2486, 0.3494], ["Si", 0.252, 0.0025, 0.3521], ["Si", 0.001, 0.7512, 0.3524], ["Si", 0.2473, 0.4974, 0.3508], ["Si", 0.4959, 0.2476, 0.3523], ["Si", 0.7488, 0.9989, 0.3503], ["Si", 0.4983, 0.7486, 0.3481], ["Si", 0.7524, 0.5032, 0.3499], ["Si", 0.125, 0.125, 0.3058], ["Si", 0.375, 0.375, 0.3058], ["Si", 0.125, 0.625, 0.3058], ["Si", 0.375, 0.875, 0.3058], ["Si", 0.625, 0.125, 0.3058], ["Si", 0.875, 0.375, 0.3058], ["Si", 0.625, 0.625, 0.3058], ["Si", 0.875, 0.875, 0.3058], ["Si", 0.0, 0.0, 0.2621], ["Si", 0.25, 0.25, 0.2621], ["Si", 0.0, 0.5, 0.2621], ["Si", 0.25, 0.75, 0.2621], ["Si", 0.5, 0.0, 0.2621], ["Si", 0.75, 0.25, 0.2621], ["Si", 0.5, 0.5, 0.2621], ["Si", 0.75, 0.75, 0.2621], ["Si", 0.125, 0.375, 0.2184], ["Si", 0.375, 0.125, 0.2184], ["Si", 0.125, 0.875, 0.2184], ["Si", 0.375, 0.625, 0.2184], ["Si", 0.625, 0.375, 0.2184], ["Si", 0.875, 0.125, 0.2184], ["Si", 0.625, 0.875, 0.2184], ["Si", 0.875, 0.625, 0.2184], ["Si", 0.0, 0.25, 0.1748], ["Si", 0.25, 0.0, 0.1748], ["Si", 0.0, 0.75, 0.1748], ["Si", 0.25, 0.5, 0.1748], ["Si", 0.5, 0.25, 0.1748], ["Si", 0.75, 0.0, 0.1748], ["Si", 0.5, 0.75, 0.1748], ["Si", 0.75, 0.5, 0.1748], ["Si", 0.125, 0.125, 0.1311], ["Si", 0.375, 0.375, 0.1311], ["Si", 0.125, 0.625, 0.1311], ["Si", 0.375, 0.875, 0.1311], ["Si", 0.625, 0.125, 0.1311], ["Si", 0.875, 0.375, 0.1311], ["Si", 0.625, 0.625, 0.1311], ["Si", 0.875, 0.875, 0.1311], ["Si", 0.9957, 0.0055, 0.0863], ["Si", 0.2463, 0.2538, 0.0888], ["Si", 0.9989, 0.5015, 0.0857], ["Si", 0.2439, 0.7571, 0.0831], ["Si", 0.4974, 0.0026, 0.0859], ["Si", 0.7487, 0.2525, 0.0844], ["Si", 0.4979, 0.5033, 0.0838], ["Si", 0.7441, 0.7545, 0.0869], ["Si", 0.1289, 0.3775, 0.0423], ["Si", 0.3659, 0.1294, 0.0442], ["Si", 0.1223, 0.8886, 0.0405], ["Si", 0.3597, 0.638, 0.0326], ["Si", 0.6228, 0.3771, 0.0394], ["Si", 0.8724, 0.1275, 0.0397], ["Si", 0.6198, 0.8781, 0.0406], ["Si", 0.8701, 0.6289, 0.0421], ["Si", 0.0229, 0.2363, 0.0003], ["Si", 0.2282, 0.0323, 0.995], ["Si", 0.9763, 0.7817, 0.0002], ["Si", 0.2629, 0.4792, 0.9893], ["Si", 0.4679, 0.2716, 0.0003], ["Si", 0.7642, 0.9806, 0.9977], ["Si", 0.5152, 0.7406, 0.9925], ["Si", 0.7212, 0.5276, 0.9952], ["Y", 0.0589, 0.6367, 0.703], ["O", 0.0143, 0.3172, 0.5777], ["O", 0.3199, 0.5511, 0.8418], ["O", 0.8604, 0.259, 0.6584], ["Y", 0.8056, 0.3649, 0.7205], ["O", 0.6858, 0.7961, 0.7744], ["O", 0.864, 0.3715, 0.4524], ["O", 0.5009, 0.7923, 0.9417], ["O", 0.0716, 0.9542, 0.5739], ["O", 0.319, 0.2587, 0.7309], ["Y", 0.5211, 0.9007, 0.8127], ["Y", 0.046, 0.136, 0.5446], ["O", 0.7914, 0.9935, 0.643], ["O", 0.4961, 0.3406, 0.8221], ["Y", 0.628, 0.3761, 0.5167], ["O", 0.8262, 0.3363, 0.8022], ["La", 0.5434, 0.5181, 0.6275], ["O", 0.1169, 0.1319, 0.4608], ["Y", 0.0993, 0.7797, 0.5347], ["O", 0.7036, 0.2152, 0.479], ["O", 0.2272, 0.6945, 0.4823], ["O", 0.3474, 0.9627, 0.6859], ["O", 0.5697, 0.1162, 0.6458], ["La", 0.0822, 0.272, 0.6501], ["O", 0.9819, 0.4991, 0.8873], ["Y", 0.7515, 0.0136, 0.5053], ["O", 0.6878, 0.2049, 0.7326], ["O", 0.2191, 0.1592, 0.6051], ["O", 0.0927, 0.3397, 0.8231], ["O", 0.1776, 0.0853, 0.8083], ["Y", 0.9559, 0.4931, 0.5523], ["O", 0.1498, 0.4844, 0.6639], ["Y", 0.2423, 0.6182, 0.6131], ["O", 0.9749, 0.2365, 0.7333], ["Y", 0.5172, 0.5442, 0.8194], ["Y", 0.9741, 0.1746, 0.804], ["O", 0.5434, 0.9971, 0.4875], ["O", 0.5066, 0.198, 0.9564], ["O", 0.0297, 0.5062, 0.4863], ["Y", 0.877, 0.0769, 0.7045], ["O", 0.9192, 0.7287, 0.5663], ["O", 0.6594, 0.2405, 0.8796], ["O", 0.4338, 0.3415, 0.6588], ["Y", 0.8434, 0.0384, 0.893], ["O", 0.4254, 0.9939, 0.5909], ["O", 0.3804, 0.6116, 0.6651], ["Y", 0.318, 0.4584, 0.7098], ["O", 0.9825, 0.3139, 0.9574], ["O", 0.7818, 0.4975, 0.9471], ["O", 0.1842, 0.7686, 0.7308], ["Y", 0.3599, 0.6567, 0.8992], ["O", 0.0138, 0.706, 0.8151], ["La", 0.1785, 0.9801, 0.7392], ["O", 0.8714, 0.8795, 0.9832], ["O", 0.1953, 0.488, 0.9408], ["Y", 0.6681, 0.672, 0.8987], ["O", 0.75, 0.5101, 0.5442], ["Y", 0.4903, 0.1569, 0.7116], ["Y", 0.2362, 0.9548, 0.6217], ["Y", 0.4015, 0.7675, 0.7131], ["O", 0.2243, 0.7888, 0.8689], ["O", 0.3761, 0.8653, 0.4582], ["O", 0.0534, 0.0266, 0.669], ["O", 0.2935, 0.9903, 0.9499], ["Y", 0.7292, 0.7161, 0.5459], ["O", 0.1237, 0.1356, 0.9805], ["Y", 0.7248, 0.6777, 0.7158], ["O", 0.7836, 0.0445, 0.8256], ["O", 0.2839, 0.2303, 0.8816], ["O", 0.9382, 0.2136, 0.8765], ["O", 0.3616, 0.8463, 0.7793], ["Y", 0.1061, 0.3234, 0.894], ["O", 0.8163, 0.8159, 0.8759], ["Y", 0.7465, 0.176, 0.6105], ["O", 0.2538, 0.3047, 0.4891], ["Y", 0.2353, 0.6858, 0.7977], ["O", 0.3548, 0.4968, 0.0588], ["O", 0.0301, 0.9625, 0.8821], ["O", 0.624, 0.6293, 0.4535], ["Y", 0.8534, 0.8555, 0.8037], ["O", 0.5081, 0.5146, 0.9011], ["Y", 0.6506, 0.202, 0.8069], ["O", 0.5043, 0.6441, 0.0572], ["La", 0.2916, 0.276, 0.8044], ["O", 0.5169, 0.7272, 0.8547], ["Y", 0.4752, 0.3187, 0.8974], ["O", 0.9579, 0.9874, 0.7618], ["O", 0.5058, 0.0844, 0.778], ["Y", 0.9482, 0.8675, 0.6246], ["O", 0.89, 0.5543, 0.7383], ["Y", 0.9887, 0.518, 0.9574], ["O", 0.8506, 0.1235, 0.5533], ["O", 0.1303, 0.5857, 0.5568], ["Y", 0.5987, 0.9154, 0.63], ["Y", 0.4534, 0.863, 0.5417], ["O", 0.5511, 0.7189, 0.5806], ["O", 0.0263, 0.7186, 0.9552], ["Y", 0.8, 0.3805, 0.8787], ["Y", 0.0231, 0.7642, 0.884], ["O", 0.6294, 0.6406, 0.9795], ["O", 0.5939, 0.2905, 0.5761], ["O", 0.366, 0.4845, 0.5741], ["O", 0.1159, 0.7622, 0.6418], ["O", 0.715, 0.5436, 0.8489], ["Y", 0.9832, 0.5023, 0.8008], ["O", 0.7607, 0.8043, 0.4817], ["O", 0.9642, 0.9783, 0.4879], ["O", 0.6735, 0.9171, 0.5601], ["O", 0.374, 0.3762, 0.9787], ["O", 0.4457, 0.9962, 0.8712], ["Y", 0.4244, 0.2102, 0.6058], ["Y", 0.2335, 0.0037, 0.8731], ["O", 0.4143, 0.5909, 0.756], ["O", 0.2759, 0.7981, 0.5699], ["O", 0.1506, 0.5274, 0.7575], ["O", 0.583, 0.7835, 0.6818], ["Y", 0.4993, 0.0007, 0.9358], ["Y", 0.2722, 0.4949, 0.5131], ["O", 0.4707, 0.472, 0.4826], ["O", 0.6735, 0.4999, 0.6886], ["O", 0.7089, 0.0177, 0.9501]]}, "definitions": "The barrier for holes is the channel's valence edge less the insulator's, and that for electrons is the insulator's conduction edge less the channel's. By our own rule, the glass's valence edge passes over one filled level for every 20 anions, which in oxides usually puts it 0.2 to 0.7 eV under the highest, and with nitrogen can put it further. Its conduction edge passes over up to as many empty levels that are spread over fewer than ten atoms.", "run_times": ["r²SCAN and HSE06 on the channel's crystal in our DFT code (8 atoms): 26 s on 16 vCPUs (Intel Xeon).", "melt, quench and vibrations of the glass with PET-MAD, 6 runs (100 atoms): 885 to 1,551 s each on 4 vCPUs (AMD EPYC, Intel Xeon).", "r²SCAN relaxation of the glass in our DFT code, 6 runs (100 atoms): 104 to 495 s each on 16 vCPUs (AMD EPYC, Intel Xeon).", "levels of the glass in our DFT code, once with HSE06 and twice with dielectric-dependent PBE0, 6 runs (100 atoms): 211 to 516 s each on 16 vCPUs (AMD EPYC, Intel Xeon).", "melt and quench of the insulator on the channel with PET-MAD, 4 runs (209 atoms): 1,076 to 1,095 s each on 16 vCPUs (AMD EPYC).", "r²SCAN dynamics of the stack in our DFT code, 156 runs (209 atoms): 399 to 2,729 s each on 16 vCPUs (AMD EPYC, Intel Xeon).", "r²SCAN relaxation of the stack in our DFT code, 8 runs (209 atoms): 94 to 303 s each on 16 vCPUs (AMD EPYC, Intel Xeon)."]}